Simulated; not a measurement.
{"formula": "Ca2MnRh3As4", "space_group": "P-4m2", "property": "Bader charges", "method": {"name": "r²SCAN, with Bader's analysis of the density", "program": "our DFT code", "known_error": "In our tests on over 100 crystals, our DFT code's and VASP's mean charges of an element differed by 0.01 e in the median, and by about 0.3 e at most, in perchlorates, where our DFT code's match a calculation with all the electrons."}, "notes": ["Sites are numbered by element in the order of the structure's list, and are given only where an element's atoms differ by 0.05 e or more.", "A Bader charge is not an oxidation state: in a salt it's usually smaller, and in an alloy it also counts how the atoms share the space.", "Our own script averages the atoms' charges, and gives any maximum of the density on a bond between two like atoms of a non-metal or metalloid to those atoms.", "Electrons between the atoms, as in an electride, count as an atom's unless the density has a maximum there.", "The remaining notes are on the crystal's structure and ground state.", "r²SCAN can give a metal moments that are too large, or that the real one lacks, and can choose the wrong order."], "caution": "The crystal's structure or ground state is in some doubt; see the notes after the results.", "values": {"mean_charges_e": {"Ca": 1.43, "Mn": 0.76, "Rh": -0.57, "As": -0.48}, "charges_of_unlike_sites_e": {"As1": -0.15, "As2": -0.13, "As3": -0.83}, "mean_basin_volumes_Å3": {"Ca": 13.6, "Mn": 13.5, "Rh": 20.1, "As": 20.5}}, "structure": {"cell": {"a": 4.237, "c": 10.195}, "sites": [["Ca", "2g", 0, 0.5, 0.2569], ["Mn", "1a", 0, 0, 0], ["Rh", "1b", 0.5, 0.5, 0], ["Rh", "2g", 0, 0.5, 0.6182], ["As", "1c", 0.5, 0.5, 0.5], ["As", "1d", 0, 0, 0.5], ["As", "2g", 0, 0.5, 0.8597]], "relaxed_in": "r²SCAN", "starting_structure": "a calculated one from the Alexandria database"}, "ground_state": {"method": "r²SCAN", "program": "our DFT code", "energy_above_hull_meV_per_atom": 89, "magnetic_order": "antiferromagnetic"}, "notes_on_the_results": {"notes": ["The remaining notes are on the crystal's structure and ground state.", "In its magnetic order, a distortion strains the crystal by up to 0.3% and shifts atoms by up to 0.02 Å, which is averaged out in the structure that is given."]}, "run_times": {"this_property": ["Our DFT code, r²SCAN single point with Bader charges (20 atoms, 256 k-points, spin-polarised): 85 s on 16 vCPUs (AMD EPYC)."]}}